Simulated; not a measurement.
{"formula": "AgSb2F11", "space_group": "I4/mcm", "property": "orbital make-up of the electronic states", "method": {"name": "r²SCAN, with Löwdin's projections of the states", "program": "our DFT code", "known_error": "In our tests on 61 crystals, our DFT code and VASP agreed within 0.05 eV on a centre and 1 point on a share nine times in ten, but another choice of orbitals often changes a share by 10 to 60% of itself, and typically moves a centre by 0.1 eV, or by 0.3 for an early metal's d and 0.7 for a metal's p."}, "notes": ["Our DFT code projects the states on free atoms' orbitals, made orthogonal by Löwdin's method, and our own script averages over energy, so counts and shares are approximate.", "A shell's centre is the mean energy of the middle 80% of its filled states, over all its element's atoms, and its marks are the means around their 10% and 90% points. Its count includes its share of the bonds, so a formally empty shell has one too.", "What a shell has below the lowest energy that is counted, as in the 2s bands of N, O and F, is left out, so its count can be short.", "Energies are from the valence-band top, and states are counted down to −12 eV, or −17 for Sb 5s. A shell may have gaps between its marks, so its centre is a mean and needn't be a level. Weight in a distant band can pull a mark far out, and the centre too.", "The shares of the highest filled and the lowest empty state are means over any states that are degenerate with them. Those within 0.3 eV can differ, since a flatter band nearby can outweigh that state.", "The rest of the states lies in shells that aren't named, such as most elements' outer s, or in no orbital, as between the atoms. At the lowest empty state it is so large that the named shells are a poor description. Most metals' empty p shells aren't projected on, so their neighbours' counts and shares take in part of that weight.", "These states are calculated without spin–orbit coupling, which would split Sb 5p.", "The remaining notes are on the crystal's structure and ground state.", "r²SCAN puts Cu's and Ag's filled d levels too high, so such a compound's gap is typically 1 to 2 eV too narrow, and can close.", "With spin–orbit coupling a gap in r²SCAN is usually too narrow, so it needn't be nearer the real one than the gap without."], "values": {"filled_shells": {"Ag 4d": {"electrons_per_atom": 9.9, "centre_eV": -0.24, "lower_mark_eV": -0.9, "upper_mark_eV": -0.1}, "Sb 5s": {"electrons_per_atom": 0.6, "centre_eV": -9.11, "lower_mark_eV": -9.8, "upper_mark_eV": -7.7}, "Sb 5p": {"electrons_per_atom": 0.8, "centre_eV": -5.74, "lower_mark_eV": -7.2, "upper_mark_eV": -3.9}, "F 2p": {"electrons_per_atom": 5.6, "centre_eV": -3.73, "lower_mark_eV": -6.3, "upper_mark_eV": -2.5}}, "shares_within_0.3_eV_of_the_valence_band_top_percent": {"Ag 4d": 94, "F 2p": 5, "the rest": 1}, "shares_within_0.3_eV_of_the_conduction_band_bottom_percent": {"Sb 5s": 38, "F 2p": 22, "Sb 5p": 4, "the rest": 36}, "shares_of_the_highest_filled_state_percent": {"Ag 4d": 91, "F 2p": 8, "the rest": 1}, "shares_of_the_lowest_empty_state_percent": {"Sb 5s": 37, "F 2p": 19, "Sb 5p": 4, "the rest": 40}}, "structure": {"cell": {"a": 9.122, "c": 10.527}, "sites": [["Ag", "4a", 0, 0, 0.25], ["Sb", "8h", 0.1594, 0.6594, 0], ["F", "4d", 0, 0.5, 0], ["F", "8h", 0.3032, 0.8032, 0], ["F", "32m", 0.0519, 0.2428, 0.3728]], "relaxed_in": "r²SCAN", "starting_structure": "a calculated one from the Alexandria database"}, "ground_state": {"method": "r²SCAN", "program": "our DFT code", "energy_above_hull_meV_per_atom": 18, "magnetic_order": "none"}, "run_times": {"this_property": ["Our DFT code, r²SCAN single point with density of states (28 atoms, 4×4×4 k-mesh, 9×9×9 k-mesh for the density of states): 31 s on 16 vCPUs (AMD EPYC)."]}}